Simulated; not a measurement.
{"formula": "LiFePO4", "space_group": "Cmcm", "property": "dielectric response", "method": {"name": "r²SCAN+U (U = 2.5 eV on Fe) finite displacements for the vibrations and the Born charges, by forces and Berry phases, and HSE06 perturbation theory for the electronic permittivity, at 0 K, in its magnetic order", "program": "dft", "known_error": "In our tests of this method on magnetic insulators in which HSE06 gave a value, most of them with a U, the electronic permittivity was typically 5% from the measured one (12 crystals, whose mean errors reached 10%), and the static one typically 7% (15, many measured at room temperature, whose mean errors reached 21%)."}, "notes": ["Perturbation theory here doesn't take r²SCAN with spin, so the electronic permittivity is HSE06's, on the same structure.", "The indices and the reflectance, at normal incidence, hold well below the gap and above the vibrations, and the polarisability is by Clausius and Mossotti's relation. A single permittivity is a mean over directions, and the single index and the reflectance follow from the mean electronic permittivity. The principal indices are listed lowest first, and the birefringence is their spread.", "Tensors have x along a and y in the plane of a and b, and a Born tensor is that of the atom at its site's listed position, with a row for each direction of the field. An element's sites are numbered in the structure's order.", "The listed frequencies are harmonic, at Γ and transverse, with each degenerate set given once. Stability away from Γ wasn't calculated.", "The remaining notes are on the crystal's structure and ground state.", "The measured crystal that matches it was made under high pressure, and may be only metastable at normal pressure.", "A real form can lie above another if it is made at high pressure or temperature. DFT can also misrank two forms, as r²SCAN puts rutile above anatase, and hcp Co above bcc.", "In our tests on oxides, the gap in r²SCAN with a U missed measured ones by 0.5 eV on average, and was about as often too wide as too narrow.", "r²SCAN+U can choose the wrong magnetic order, or give one to a crystal that really has none."], "caution": "The crystal's structure or ground state is in some doubt; see the notes after the results.", "structure": {"cell": {"a": 5.588, "b": 8.252, "c": 6.15}, "sites": [["Li", "4c", 0, 0.3358, 0.25], ["Fe", "4a", 0, 0, 0], ["P", "4c", 0, 0.6494, 0.25], ["O", "8f", 0, 0.2458, 0.5449], ["O", "8g", 0.2217, 0.5349, 0.25]], "relaxed_in": "r²SCAN+U (U = 2.5 eV on Fe)", "starting_structure": "a measured one from the Crystallography Open Database"}, "values": {"static_permittivity": 8.88, "electronic_permittivity": 2.97, "ionic_permittivity": 5.91, "refractive_index": 1.72, "principal_refractive_indices": [1.711, 1.725, 1.737], "birefringence": 0.026, "reflectance_below_the_gap": 0.071, "electronic_polarisability_Å3_per_formula_unit": 6.72, "static_permittivity_tensor": [[12.3, 0, 0], [0, 7.43, 0], [0, 0, 6.93]], "electronic_permittivity_tensor": [[2.98, 0, 0], [0, 3.02, 0], [0, 0, 2.93]], "born_charges_e": [{"site": "Li", "mean": 1.11, "tensor": [[1.04, 0, 0], [0, 1.14, 0], [0, 0, 1.14]]}, {"site": "Fe", "mean": 2.41, "tensor": [[2.38, 0, 0], [0, 2.65, 0.18], [0, -0.34, 2.21]]}, {"site": "P", "mean": 3.58, "tensor": [[3.7, 0, 0], [0, 3.71, 0], [0, 0, 3.33]]}, {"site": "O1", "mean": -1.72, "tensor": [[-1.17, 0, 0], [0, -2.08, -0.58], [0, -0.63, -1.92]]}, {"site": "O2", "mean": -1.83, "tensor": [[-2.39, 0.64, 0], [0.61, -1.67, 0], [0, 0, -1.42]]}], "infrared_active_frequencies_cm-1": [170, 177, 195, 237, 240, 252, 298, 342, 398, 452, 505, 528, 580, 596, 933, 955, 1044, 1050], "permittivity_that_each_adds": [0.25, 1.75, 0.3, 1.01, 0.12, 0.02, 0.68, 0.24, 0.22, 0.29, 0.12, 0.05, 0.11, 0.09, 0.03, 0.28, 0.19, 0.17], "other_optical_frequencies_cm-1": [129, 157, 173, 220, 227, 243, 249, 269, 351, 380, 425, 428, 442, 459, 548, 604, 624, 936, 941, 1017, 1100], "highest_polar_longitudinal_frequency_cm-1": 1160}, "measured": ["Measured on LiFePO4 (triphylite, Pnma): refractive index 1.694 (at 589 nm, least principal value).", "Measured on LiFePO4 (triphylite, Pnma): refractive index 1.7 (at 589 nm, middle principal value).", "Measured on LiFePO4 (triphylite, Pnma): size of the birefringence 0.007 (at 589 nm).", "Measured on LiFePO4 (triphylite, Pnma): size of the birefringence 0.008."], "ground_state": {"method": "r²SCAN+U", "program": "dft", "energy_above_hull_meV_per_atom": 12, "magnetic_order": "antiferromagnetic"}, "notes_on_the_results": {"notes": ["Of the 5.91 that the ions add to the mean permittivity, 1.75 comes from the vibration at 177 cm⁻¹ (kinetic energy 63% O, 22% Fe and 12% Li), 1.01 from that at 237 cm⁻¹ (62% O and 29% Li) and 0.68 from that at 298 cm⁻¹ (61% Fe and 31% O). The lowest vibration that adds 0.1 or more is at 170 cm⁻¹ (65% Fe and 29% O), and adds 0.25. The polar vibrations' mean frequency, weighted by what each adds and taken over inverse squares, is 235 cm⁻¹.", "The lowest optical vibration's kinetic energy is 59% O, 30% P and 11% Li, and the highest one's 56% O and 44% P.", "The structure's symmetry forbids piezoelectricity.", "For comparison, the crystal was relaxed again and calculated wholly in PBEsol, with a U of 3.5 eV on Fe. Its volume there is 0.3% smaller. Its gap on the k-mesh is then 3.26 eV. That gives a mean electronic permittivity of 3.31 and a static one of 9.92, with the lowest vibration at 123 cm⁻¹. That relaxation, and any run in PBEsol with phonons or Berry phases, count in this record's times, but not in its values.", "The remaining notes are on the crystal's structure and ground state.", "The crystal lies 12 meV per atom above another structure of this formula, a measured one (COD 4001845) in space group Pnma.", "In rougher runs, whose k-points may differ, another magnetic order lies only 1.5 meV per Fe above the one that is given, and has a gap in r²SCAN+U that is about 0.6 eV narrower."]}, "run_times": {"this_property": ["r²SCAN+U finite-difference Γ-point phonons with their ground state (14 atoms, 60 k-points, spin-polarised): 6.2 min on 16 vCPUs (Intel Xeon).", "r²SCAN+U single point with Berry-phase polarisation, 8 runs (14 atoms, 100 k-points, spin-polarised): 19 to 53 s each on 4 vCPUs (Intel Xeon), summing to 5.3 min.", "r²SCAN+U single point with Berry-phase polarisation, 9 runs (14 atoms, 100 k-points, spin-polarised): 16 to 32 s each on 16 vCPUs (Intel Xeon), summing to 3.7 min.", "HSE06 single point (14 atoms, 3×3×3 k-mesh, spin-polarised): 52 s on 16 vCPUs (Intel Xeon).", "HSE06 DFPT permittivity and Born charges with their ground state (14 atoms, 3×3×3 k-mesh, further k-points of its own for the field's response, spin-polarised): 5.8 min on 16 vCPUs (Intel Xeon).", "PBEsol+U single point, 4 runs (14 atoms, spin-polarised): from 8 s (45 k-points, light settings) to 17 s (60 k-points) on 4 vCPUs (AMD EPYC), summing to 46 s.", "PBEsol+U single point (14 atoms, 288 k-points, spin-polarised): 12 s on 16 vCPUs (AMD EPYC).", "PBEsol+U search for the lowest filling of the orbitals, 2 runs (14 atoms, 3×3×3 k-mesh, spin-polarised, light settings): 7 to 24 s each on 4 vCPUs (AMD EPYC).", "PBEsol+U relaxation (14 atoms, 60 k-points, spin-polarised, 7 steps): 12 s on 16 vCPUs (AMD EPYC).", "PBEsol+U single point with band energies, 2 runs (14 atoms, 288 k-points, spin-polarised): 14 s (bands at 112 k-points) and 14 s (bands at 40 k-points) on 16 vCPUs (AMD EPYC).", "PBEsol+U DFPT Γ-point phonons, permittivity and Born charges with their ground state (14 atoms, 60 k-points, 240-point k-mesh for the field's response in a reduced basis, 480-point k-mesh for the sum of the electric susceptibility, spin-polarised): 7.4 min on 16 vCPUs (Intel Xeon).", "Together these used 7.0 vCPU-hours."]}}